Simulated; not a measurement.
{"subject": "Diffusion of one Ru adatom on α-quartz SiO₂(0001) with 9.7 geminal silanols per nm²", "series": ["Adatoms on α-quartz SiO₂(0001) with 9.7 geminal silanols per nm², in which the adatom changes"], "substrate": "The cell has H₂₈O₈₄Si₃₅ and one adatom, in 12.88 × 12.88 Å at 120°, and is 24.8 Å high. The slab was cut from the bulk crystal, with five planes of Si. Its lowest layers are held at the bulk's places, and their cut bonds are capped with OH. Its top was annealed with the learned potential PET-MAD-S 1.6, and r²SCAN+rVV10 then chose among several forms. Its lattice constants are r²SCAN+rVV10's. The clean slab was relaxed in each semilocal method, also from one random shake, which found nothing lower by over 0.02 eV.", "method": {"r²SCAN+rVV10": "Plane-wave PAW in the DFT code, with a cutoff of 570 eV (the middle of a smooth one), 2 × 2 k-points centred on Γ, Gaussian smearing of 0.01 eV extrapolated to zero, and a dipole correction. Spin is collinear, with a free moment. Each site and saddle is converged to 0.03 eV/Å on DFT's own forces, and each saddle's DFT curvature along its path is negative or nearly zero, unless a doubt says otherwise. Forces had an SCF tolerance of 1e-6 eV an atom, which is looser than the default. Each energy had the default, and the program's search for lower electronic states.", "rev-vdW-DF2": "Converged in the same way in the same cell, with a cutoff of 510 eV. Its points began at r²SCAN+rVV10's, and it had no search of its own for other sites or paths.", "PBEsol": "Converged in the same way in the same cell, with a cutoff of 510 eV. Its points began at r²SCAN+rVV10's, and it had no search of its own for other sites or paths.", "HSE06+D3(BJ)": "Single points on r²SCAN+rVV10's structures, at 510 eV, with the search for lower electronic states. D3 has its published weights, under which its coefficients can jump along a path, so the barriers are HSE06's without it. Only each route's highest saddle was repeated.", "search": "The learned potential PET-MAD-S v1.6.0, corrected to this case's 511 r²SCAN+rVV10 points, proposed the structures. From 14 unlike places it found 44 sites and traced 72 paths between sites. Exchange with the surface's atoms isn't covered. Every energy here is DFT's, but which sites a saddle joins, and the stability of each point in other directions, rest on that corrected potential. Two uncorrected potentials also relaxed starts on and between the surface's caps. DFT tried 3 proposals of theirs, which gave no site under the lowest until then. Routes that stop at a minimum beneath the surface weren't sought.", "left_out": "The energies have no zero-point or thermal part, and no spin–orbit coupling. The cell is neutral, and the surface has no defects but those named."}, "known_errors": ["Against 87 measured barriers on flat faces, mostly of metals, r²SCAN+rVV10's median error is 26% (0.08 eV), more often too high than too low, which misses our mark of 20%. Between cases that share an adatom or a substrate and differ by over 0.1 eV, it has the right order in 169 of 186 pairs, with a mean error of 47% of the mean difference. The measurements have errors too, and those of different laboratories sometimes differ severalfold. Only 9 of them aren't on metals (Ge(001), Si(001), TiO2(110), graphene), and there the median error is 31% (0.09 eV), or 26% in PBEsol.", "Against 26 measured adsorption energies of metal atoms, nearly all on metals, r²SCAN+rVV10's median error is 26% (0.53 eV; always guessing the measured median gives 15%), and it binds too strongly in 21. That misses our mark of 10%.", "A harder search from other starts, begun on another potential, was made for 19 random cases of this sort (4 slower ones, on the less symmetric faces above all, had not ended, and may do worse). It changed 1 of 18 barriers by over 0.03 eV (+0.12 eV), and 3 more had a value in only one of the searches. Rearranged structures are only met by chance, and it met one over 0.1 eV below the usual search's lowest in 4 of those cases. In one its lowest site was 0.1 eV (3%) lower.", "Thicker or wider slabs of this sort weren't tried with an adatom."], "meanings": "An adsorption energy is from the clean slab and the free atom, and is negative where the atom binds. A barrier for hopping is the highest saddle on the lowest route that was found from the adatom's lowest site to a copy of it, less that site's energy. A structure counts as rearranged, and not as a site, if an atom of the slab has left its place, or if the adatom lies over 2 Å below where it would touch the slab from above (by covalent radii). The capping O isn't counted in that height, so a site may lie between the caps or under them. At a site no such O has come off the slab. Hydrogen isn't counted in that height, and at a site the hydrogens may have turned, and one may have left its atom, by up to 4.2 Å.", "doubts": ["Some of these results are doubtful; see the notes after them."], "energies_eV": {"adsorption energy": {"r²SCAN+rVV10": -2.185, "rev-vdW-DF2": -2.292, "PBEsol": -2.681, "HSE06+D3(BJ)": -1.954}, "adsorption energy in the rearranged structure": {"r²SCAN+rVV10": -2.714}}, "not_found": ["r²SCAN+rVV10 has no barrier for hopping in the easiest direction, as its search ended with no route whose site and highest saddle it had both matched to converged ones."], "agreement_between_methods": ["The adsorption energy spans 0.727 eV among these 4 methods, or 32% of their mean size.", "They agree on the sign of each energy that more than one of them gives."], "sites_and_saddles_in_r²SCAN+rVV10": {"lowest site": {"nearest_neighbours_A": "1 H at 1.56, 1 O at 2.00, 1 O at 2.10", "height_over_the_clean_slab's_outermost_atom_A": 0.37, "most_displaced_atom_of_the_slab_but_any_H_that_keeps_its_bond": "H, by 1.89 Å, with its neighbours 1 Ru at 1.56 Å", "adatom's_Bader_charge_e": 0.76, "adatom's_Hirshfeld_moment_muB": 1.83, "cell's_moment_muB": 2.0, "highest_filled_and_lowest_empty_level_at_the_sampled_k_points_from_the_vacuum_eV": {"r²SCAN+rVV10": [-4.82, -3.31], "HSE06+D3(BJ)": [-5.73, -2.65]}, "atoms_around_the_adatom_A": "Ru 0.00 0.00 0.00; H -0.24 1.20 0.97; O 1.93 0.43 -0.26; O -2.02 -0.25 -0.52; H -2.30 -1.20 -0.62; O -1.03 1.80 -1.87; H 2.10 2.02 -0.42; Si -2.41 1.11 -1.37; Si 2.63 -0.54 -1.33; O 1.56 -0.90 -2.53; O -0.06 -2.76 -1.81; O -2.30 -2.84 -0.44; Si 0.49 -1.96 -3.11; O 2.37 2.97 -0.60; O -3.25 2.11 -0.41; O 3.36 -1.85 -0.70; H 2.91 -2.68 -0.47; O -0.79 -1.29 -3.83; Si -0.50 2.69 -3.13; Si -1.29 -3.73 -1.38"}, "rearranged structure": {"energy_over_the_lowest_site_eV": -0.529, "nearest_neighbours_A": "2 H at 1.55, 1 O at 1.89, 1 O at 1.92", "height_over_the_clean_slab's_outermost_atom_A": 0.22, "most_displaced_atom_of_the_slab_but_any_H_that_keeps_its_bond": "H, by 2.29 Å, with its neighbours 1 Ru at 1.55 Å", "adatom's_Bader_charge_e": 1.17, "adatom's_Hirshfeld_moment_muB": 1.55, "cell's_moment_muB": 2.0, "highest_filled_and_lowest_empty_level_at_the_sampled_k_points_from_the_vacuum_eV": {"r²SCAN+rVV10": [-6.75, -4.7]}, "atoms_around_the_adatom_A": "Ru 0.00 0.00 0.00; H -0.23 0.84 1.29; H 0.09 -1.14 1.05; O -1.84 -0.17 -0.43; O 1.89 0.33 -0.08; O -0.89 1.86 -1.70; Si -2.30 1.15 -1.24; O 1.57 -0.84 -2.38; Si 2.68 -0.55 -1.20; H 2.10 2.15 -0.22; O 0.02 -2.73 -1.66; Si 0.54 -1.95 -2.97; O -3.16 2.17 -0.30; O -2.03 -3.27 0.04; O 2.45 3.02 -0.48; O 3.42 -1.85 -0.59; O -0.72 -1.25 -3.69; H 2.97 -2.70 -0.36; Si -0.40 2.75 -2.99; Si -1.12 -3.79 -1.18; O -3.13 0.83 -2.58"}}, "clean_surface": {"band_edges_on_a_Γ_centred_3x3_mesh_from_the_vacuum_eV": {"r²SCAN+rVV10": [-8.37, -1.91], "HSE06+D3(BJ)": [-9.29, -1.64]}, "the_same_at_the_k_points_of_the_adatom's_runs,_which_can_miss_the_edges": {"r²SCAN+rVV10": [-8.36, -1.91], "HSE06+D3(BJ)": [-9.28, -1.64]}}, "free_atom": {"moment_muB": {"r²SCAN+rVV10": 4.0, "rev-vdW-DF2": 4.0, "PBEsol": 4.0, "HSE06+D3(BJ)": 4.0}}, "notes_on_the_results": {"doubts": ["The search in r²SCAN+rVV10 stopped at its limit of paths or time, with rival routes untraced, so a barrier may be too high.", "The search met a structure in which the atom has gone beneath the surface, or displaced or reacted with its atoms, and which is 0.53 eV lower in r²SCAN+rVV10. So any barriers are those of a metastable adatom, and the barrier to that structure, which wasn't calculated, may be lower.", "At the lowest site one O–H bond has gone from 0.97 to 2.61 Å, with that H 1.56 Å from the adatom. So the adsorption energy includes a partial or whole reaction with the surface, and a hop may break and remake such bonds."]}, "run_times": ["r²SCAN+rVV10 relaxation of a clean slab (147 atoms): 150 s on 16 vCPUs (AMD EPYC).", "search for sites and paths on the learned potential PET-MAD-S v1.6.0 (148 atoms): 14,868 s on 16 vCPUs (AMD EPYC).", "r²SCAN+rVV10 single points that steer the search in the DFT code, 42 runs (148 atoms): 118 to 1,028 s each on 16 vCPUs (AMD EPYC, AMD EPYC 9755, Intel Xeon, Intel Xeon 6975P-C).", "search for sites and paths on the learned potential PET-MAD-S v1.6.0, corrected to the DFT points so far, 11 runs (148 atoms): 10,818 to 21,060 s each on 16 vCPUs (AMD EPYC, Intel Xeon).", "r²SCAN+rVV10 points that settle a minimum, and its search for lower states, in the DFT code, 5 runs (148 atoms): 808 to 2,707 s each on 16 vCPUs (AMD EPYC, Intel Xeon).", "r²SCAN+rVV10 points that settle a saddle, and its search for lower states, in the DFT code, 8 runs (148 atoms): 292 to 3,130 s each on 16 vCPUs (AMD EPYC, Intel Xeon).", "r²SCAN+rVV10 single points that steer the search in the DFT code, 60 runs (148 atoms): 14 to 36 s each on one H100.", "r²SCAN+rVV10 points that settle a minimum, and its search for lower states, in the DFT code, 14 runs (148 atoms): 91 to 219 s each on one H100.", "r²SCAN+rVV10 points that settle a saddle, and its search for lower states, in the DFT code, 23 runs (148 atoms): 43 to 310 s each on one H100.", "search for sites between the caps, on the learned potential PET-MAD-S v1.6.0 (148 atoms): 238 s on 16 vCPUs (AMD EPYC).", "search for sites between the caps, on the learned potential PET-OMat-S v1.0.0 (148 atoms): 266 s on 16 vCPUs (AMD EPYC).", "r²SCAN+rVV10 single point of a clean slab, with the search for lower states, in the DFT code (147 atoms): 100 s on 16 vCPUs (AMD EPYC).", "r²SCAN+rVV10 states of a free atom in the DFT code (1 atoms): 60 s on 8 vCPUs (AMD EPYC).", "r²SCAN+rVV10 single point of a clean slab, for its band edges, in the DFT code (147 atoms): 8 s on one H200.", "rev-vdW-DF2 relaxation of a clean slab, 2 runs (147 atoms): 79 to 175 s each on 16 vCPUs (AMD EPYC).", "rev-vdW-DF2 points that settle a minimum, and its search for lower states, in the DFT code, 2 runs (148 atoms): 54 to 120 s each on one H100.", "PBEsol relaxation of a clean slab, 2 runs (147 atoms): 68 to 172 s each on 16 vCPUs (AMD EPYC).", "PBEsol points that settle a minimum, and its search for lower states, in the DFT code, 2 runs (148 atoms): 106 to 112 s each on one H100.", "rev-vdW-DF2 single point of a clean slab, with the search for lower states, in the DFT code (147 atoms): 112 s on 16 vCPUs (AMD EPYC).", "rev-vdW-DF2 states of a free atom in the DFT code (1 atoms): 30 s on 8 vCPUs (AMD EPYC).", "PBEsol single point of a clean slab, with the search for lower states, in the DFT code (147 atoms): 172 s on 16 vCPUs (AMD EPYC).", "PBEsol states of a free atom in the DFT code (1 atoms): 14 s on 8 vCPUs (AMD EPYC).", "HSE06+D3(BJ) single point of a clean slab, with the search for lower states, in the DFT code (147 atoms): 44 s on one H100.", "HSE06+D3(BJ) states of a free atom in the DFT code (1 atoms): 48 s on 8 vCPUs (AMD EPYC).", "HSE06+D3(BJ) single point of a clean slab, for its band edges, in the DFT code (147 atoms): 13 s on one H100.", "HSE06+D3(BJ) single points, with the search for lower states, in the DFT code (148 atoms): 71 s on one H100."]}